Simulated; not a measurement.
{"material": "amorphous SiO₂/largely crystalline HfO₂ with an oxide layer of Lu, at 3.6×10¹⁴ cations/cm²", "family": "thinner and thicker dipole layers between amorphous silica and largely crystalline hafnia", "design": {"dopant": "Lu", "codopant": null, "share": 50, "cations": 4}, "added_cations_1e14_per_cm2": {"Lu": 3.63}, "method": "Learned potentials made this structure. NEP89 quenched the two films, and PET-MAD relaxed them, and then, with every mass set to 25 u, melted the middle of the stack at 5000 K, held it at 3200 K for 4.5 ps, cooled it to 1400 K in 9 ps and then to 100 K, and relaxed it. r²SCAN at 500 eV (PAW, Γ point, dipole correction) then relaxed it for up to 12 steps, towards 0.12 eV/Å. Atoms tagged 0 stayed where the potentials put them, and those tagged 2 moved as one body. The undoped stacks' and crystalline oxides' values were calculated beforehand in the DFT code, with the same PAW files. A threshold shift is the vacuum step of a blank, which is the same stack with a layer of HfO₂, less this stack's. The blank's layer has as many cations as this one. What HSE06 adds to the blank is taken from a blank with eight. No cell was tested for whether bonds still join the silica to the hafnia.", "check_against_measurements": "At this dose the method failed its check. With La, Al and Y, mean shifts from the blank were 0.165 V off, where predicting no shift gives 0.166, though the three came out in the measured order. From the stack with no layer, which wasn't the check's zero, they were 0.05 V off. The measured values were interpolated or scaled from other doses, and the other elements and quantities are unchecked at this one. No measured shift was compared for Lu.", "limits": "There is no silicon channel, gate metal or fixed charge, and the layer was put at the interface by hand. The potentials have no explicit long-range electrostatics. PET-MAD's energies favour large dipoles more than r²SCAN's do, so it probably exaggerates differences between layers. The slab's free faces can set its gap. The melt's height is fixed by an assumed volume for each oxide, which the added thickness mostly repeats.", "note": "This is one small glass. Its step scatters from glass to glass by 0.6 to 1.2 V, depending on the layer, so only the mean of many is a prediction. A state's shares are as the DFT code divides it among the atoms, and another division would give other shares.", "zero_of_the_shifts": "The blank only adds HfO₂ to HfO₂, which should shift nothing, yet its vacuum step lies 0.21 ± 0.05 V from that of the stack with no layer, for an unknown cause. So the zero of these shifts is unsure by about that much, and those from the blank were mostly more negative than the measured ones. This layer's mean shift is negative from the blank and positive from the stack with no layer, so the calculation doesn't show which way it moves a threshold.", "threshold_shift_of_all_cells_V": {"mean": -0.047, "standard_error": 0.087, "cells": 128, "mean_from_the_stack_with_no_layer": 0.166}, "r2SCAN": {"vacuum_step_hafnia_less_silica_eV": -0.503, "slab_gap_eV": 3.763, "highest_filled_state_shares": {"O": 0.95, "Si": 0.0, "Hf": 0.05, "Lu": 0.0}, "lowest_empty_state_shares": {"O": 0.63, "Si": 0.12, "Hf": 0.1, "Lu": 0.16}, "threshold_shift_V": -0.175, "largest_force_left_eV_per_angstrom": 0.091, "dopants": {"Lu": {"effective_coordination_number": 4.78, "oxygen_bond_angstrom": 2.179, "share_of_its_oxygens_on_Si": 0.41, "share_of_its_oxygens_on_Hf": 0.71}}, "Si_O_Si_bridges": 45, "oxygens_on_one_Si": 7, "O_O_bonds": 0}, "structure_from_the_learned_potentials": {"cell_angstrom": [10.5, 10.5, 28.0], "elements": "O Si O Si O O O O O O Si O Si O O O O Si O Si O O O Si O O Si O O O O Si Si Si O O Si O Si O O O O O O O Si Si Si O Si O Si Si O Si O O O O Si O Si Si O O O O O O Si O O Hf O O O O O O O Hf O O Hf O O Hf Hf Hf Hf O O O O O Hf O O O O O Hf O Hf Hf Hf O Hf O Hf Hf O O O Hf O Hf Hf O O O O Hf O O O O O O Hf O O Hf O O Hf O O Hf Hf O O O O O Lu O O Lu Lu O O Lu", "tags": "1000110001011011010110111001100111110001110011100010011110000100000001001121121222111222111222112121122121211221121121122122122221122211211222111111111111", "positions_angstrom": [[1.702, 3.441, 10.224], [8.499, 0.38, 6.531], [6.005, 5.307, 8.123], [9.253, 5.872, 7.066], [6.573, 1.886, 12.248], [6.218, 3.604, 10.471], [2.183, 1.842, 8.312], [8.112, 10.235, 7.974], [0.698, 2.908, 6.391], [6.012, 9.158, 9.541], [9.8, 2.844, 7.238], [8.613, 5.325, 10.248], [1.044, 2.103, 9.458], [5.594, 0.103, 7.505], [4.02, 3.718, 11.841], [8.655, 2.87, 10.847], [1.512, 9.627, 7.98], [6.246, 8.37, 10.936], [10.091, 1.973, 8.575], [8.953, 6.871, 9.966], [4.103, 4.121, 9.235], [7.318, 10.379, 5.519], [7.009, 0.987, 9.847], [3.132, 4.196, 10.475], [6.364, 9.351, 12.217], [7.854, 5.862, 6.234], [1.434, 7.113, 6.217], [8.916, 0.568, 11.85], [2.865, 8.342, 9.912], [1.994, 0.681, 5.951], [9.397, 4.352, 7.605], [0.588, 7.864, 12.05], [0.1, 0.507, 12.026], [9.881, 4.094, 13.941], [10.118, 2.787, 16.666], [2.226, 7.619, 12.244], [5.011, 2.874, 6.316], [5.503, 6.865, 6.016], [4.252, 7.87, 6.024], [7.679, 7.635, 10.661], [0.388, 9.438, 12.005], [0.801, 1.096, 10.682], [9.069, 6.907, 8.33], [4.816, 9.271, 5.308], [10.354, 7.302, 10.681], [2.855, 5.76, 10.763], [5.808, 3.51, 12.155], [2.5, 8.381, 8.372], [2.096, 2.129, 6.707], [8.59, 2.023, 6.509], [3.289, 7.285, 11.054], [5.71, 4.23, 5.735], [5.738, 3.947, 9.0], [8.575, 4.344, 11.497], [7.193, 4.527, 12.43], [7.832, 1.531, 11.113], [9.904, 4.569, 12.373], [1.685, 7.072, 7.836], [0.053, 6.23, 6.098], [9.991, 10.393, 6.225], [1.025, 9.971, 6.45], [5.386, 3.667, 13.77], [6.66, 10.376, 8.686], [6.28, 5.552, 6.522], [3.852, 8.416, 7.49], [5.303, 1.534, 5.434], [3.381, 3.003, 6.282], [5.571, 2.79, 7.861], [1.128, 8.597, 5.622], [0.705, 1.088, 13.403], [5.718, 0.02, 5.882], [2.946, 6.941, 5.531], [10.322, 5.859, 16.797], [9.509, 6.472, 18.606], [6.327, 9.23, 20.872], [4.911, 2.511, 18.378], [4.845, 4.966, 19.044], [6.325, 3.983, 20.874], [1.538, 2.782, 18.303], [8.078, 3.657, 22.684], [8.077, 8.908, 22.685], [4.575, 5.097, 21.167], [2.721, 5.575, 17.126], [0.968, 5.358, 19.018], [9.981, 1.788, 18.46], [9.826, 9.231, 20.869], [1.084, 1.214, 22.632], [8.076, 10.346, 21.159], [3.222, 1.626, 18.584], [0.64, 9.525, 17.355], [6.557, 3.602, 18.64], [9.829, 1.256, 20.678], [4.578, 1.214, 22.631], [2.823, 3.984, 20.874], [8.123, 2.395, 18.699], [0.547, 7.933, 18.719], [4.577, 10.345, 21.16], [1.025, 0.25, 18.944], [1.074, 3.655, 22.692], [9.138, 2.694, 14.004], [3.417, 0.631, 16.838], [6.326, 6.507, 20.682], [2.826, 7.761, 22.264], [8.09, 5.117, 19.073], [2.825, 2.508, 22.259], [4.725, 5.776, 17.257], [9.826, 2.51, 22.26], [6.405, 4.617, 16.83], [9.696, 6.843, 15.111], [1.072, 8.908, 22.686], [1.076, 5.095, 21.167], [1.16, 4.15, 16.823], [9.262, 0.191, 17.4], [2.828, 1.261, 20.672], [8.3, 7.947, 18.089], [2.269, 6.935, 18.627], [4.572, 3.655, 22.688], [4.261, 9.371, 17.42], [6.269, 0.24, 13.592], [9.829, 3.98, 20.873], [8.069, 1.218, 22.629], [4.355, 7.46, 18.231], [1.082, 6.467, 22.636], [1.075, 10.347, 21.159], [2.402, 8.522, 17.116], [2.831, 6.511, 20.68], [2.824, 9.235, 20.877], [9.826, 6.506, 20.682], [8.078, 6.466, 22.638], [8.795, 5.08, 14.662], [7.869, 9.012, 16.481], [6.324, 1.257, 20.673], [4.577, 8.904, 22.685], [6.327, 7.758, 22.264], [4.468, 0.472, 14.099], [5.91, 9.221, 16.419], [9.826, 7.763, 22.261], [4.35, 10.369, 19.086], [7.738, 7.318, 15.296], [6.324, 2.509, 22.257], [8.078, 5.096, 21.164], [4.576, 6.464, 22.642], [0.822, 4.534, 14.602], [2.722, 3.201, 15.611], [9.915, 8.672, 15.908], [4.914, 7.417, 11.258], [2.63, 1.172, 14.906], [10.418, 7.224, 13.344], [7.762, 0.051, 14.901], [3.39, 4.521, 14.153], [6.688, 5.18, 14.765], [4.638, 5.869, 15.139], [1.032, 0.354, 15.929], [9.678, 1.12, 15.203]]}, "structure_after_r2SCAN": {"cell_angstrom": [10.5, 10.5, 28.0], "elements": "O Si O Si O O O O O O Si O Si O O O O Si O Si O O O Si O O Si O O O O Si Si Si O O Si O Si O O O O O O O Si Si Si O Si O Si Si O Si O O O O Si O Si Si O O O O O O Si O O Hf O O O O O O O Hf O O Hf O O Hf Hf Hf Hf O O O O O Hf O O O O O Hf O Hf Hf Hf O Hf O Hf Hf O O O Hf O Hf Hf O O O O Hf O O O O O O Hf O O Hf O O Hf O O Hf Hf O O O O O Lu O O Lu Lu O O Lu", "tags": "1000110001011011010110111001100111110001110011100010011110000100000001001121121222111222111222112121122121211221121121122122122221122211211222111111111111", "positions_angstrom": [[1.682, 3.437, 10.198], [8.499, 0.38, 6.531], [6.005, 5.307, 8.123], [9.253, 5.872, 7.066], [6.548, 1.818, 12.226], [6.196, 3.551, 10.454], [2.183, 1.842, 8.312], [8.112, 10.235, 7.974], [0.698, 2.908, 6.391], [6.044, 9.112, 9.495], [9.8, 2.844, 7.238], [8.495, 5.263, 10.177], [1.038, 2.093, 9.45], [5.594, 0.103, 7.505], [3.999, 3.601, 11.778], [8.625, 2.821, 10.83], [1.512, 9.627, 7.98], [6.255, 8.322, 10.892], [10.091, 1.973, 8.575], [8.937, 6.796, 9.958], [4.098, 4.156, 9.209], [7.318, 10.379, 5.519], [6.964, 0.977, 9.839], [3.126, 4.162, 10.452], [6.354, 9.307, 12.163], [7.854, 5.862, 6.234], [1.434, 7.113, 6.217], [8.903, 0.486, 11.77], [2.87, 8.3, 9.906], [1.994, 0.681, 5.951], [9.397, 4.352, 7.605], [0.577, 7.773, 12.0], [0.079, 0.396, 11.935], [9.842, 4.002, 13.836], [9.982, 2.669, 16.556], [2.218, 7.598, 12.228], [5.011, 2.874, 6.316], [5.503, 6.865, 6.016], [4.252, 7.87, 6.024], [7.697, 7.596, 10.666], [0.338, 9.33, 11.794], [0.816, 1.062, 10.647], [9.069, 6.907, 8.33], [4.816, 9.271, 5.308], [10.367, 7.117, 10.661], [2.866, 5.712, 10.822], [5.759, 3.424, 12.129], [2.5, 8.381, 8.372], [2.096, 2.129, 6.707], [8.59, 2.023, 6.509], [3.292, 7.249, 11.057], [5.71, 4.23, 5.735], [5.738, 3.947, 9.0], [8.493, 4.303, 11.448], [7.124, 4.472, 12.405], [7.814, 1.481, 11.106], [9.822, 4.589, 12.303], [1.685, 7.072, 7.836], [0.053, 6.23, 6.098], [9.991, 10.393, 6.225], [1.025, 9.971, 6.45], [5.319, 3.55, 13.735], [6.66, 10.376, 8.686], [6.28, 5.552, 6.522], [3.852, 8.416, 7.49], [5.303, 1.534, 5.434], [3.381, 3.003, 6.282], [5.571, 2.79, 7.861], [1.128, 8.597, 5.622], [0.693, 0.9, 13.332], [5.718, 0.02, 5.882], [2.946, 6.941, 5.531], [10.233, 5.747, 16.696], [9.376, 6.328, 18.5], [6.182, 9.093, 20.751], [4.753, 2.363, 18.254], [4.7, 4.815, 18.933], [6.179, 3.846, 20.752], [1.406, 2.629, 18.195], [7.932, 3.52, 22.563], [7.932, 8.771, 22.564], [4.43, 4.96, 21.046], [2.617, 5.412, 17.01], [0.836, 5.206, 18.887], [9.841, 1.641, 18.355], [9.68, 9.094, 20.748], [0.938, 1.078, 22.511], [7.93, 10.209, 21.038], [3.079, 1.45, 18.461], [0.511, 9.366, 17.272], [6.407, 3.438, 18.554], [9.684, 1.119, 20.557], [4.432, 1.078, 22.51], [2.678, 3.847, 20.753], [7.991, 2.256, 18.604], [0.43, 7.783, 18.633], [4.432, 10.208, 21.039], [0.898, 0.116, 18.832], [0.929, 3.518, 22.571], [9.192, 2.561, 13.799], [3.31, 0.458, 16.712], [6.181, 6.37, 20.561], [2.68, 7.624, 22.142], [7.953, 4.981, 18.949], [2.68, 2.371, 22.138], [4.614, 5.638, 17.17], [9.681, 2.373, 22.139], [6.281, 4.459, 16.742], [9.604, 6.715, 15.023], [0.926, 8.771, 22.565], [0.931, 4.958, 21.045], [1.05, 4.009, 16.746], [9.127, 0.046, 17.307], [2.683, 1.124, 20.55], [8.18, 7.815, 17.976], [2.142, 6.784, 18.514], [4.427, 3.518, 22.566], [4.14, 9.211, 17.302], [6.191, 0.169, 13.542], [9.684, 3.843, 20.752], [7.924, 1.081, 22.508], [4.224, 7.315, 18.128], [0.937, 6.33, 22.514], [0.93, 10.21, 21.037], [2.27, 8.369, 17.012], [2.685, 6.374, 20.558], [2.679, 9.098, 20.756], [9.68, 6.37, 20.561], [7.933, 6.33, 22.516], [8.731, 4.909, 14.62], [7.764, 8.886, 16.375], [6.179, 1.12, 20.552], [4.432, 8.767, 22.564], [6.182, 7.622, 22.143], [4.38, 0.353, 13.981], [5.8, 9.074, 16.301], [9.681, 7.626, 22.14], [4.206, 10.206, 18.963], [7.634, 7.18, 15.168], [6.179, 2.372, 22.136], [7.933, 4.96, 21.043], [4.431, 6.327, 22.52], [0.77, 4.457, 14.498], [2.607, 3.04, 15.51], [9.795, 8.53, 15.81], [4.924, 7.368, 11.21], [2.522, 1.012, 14.804], [10.408, 7.187, 13.312], [7.68, -0.039, 14.836], [3.3, 4.404, 14.105], [6.62, 5.098, 14.72], [4.55, 5.766, 15.058], [0.916, 0.207, 15.858], [9.597, 1.008, 15.112]]}, "run_times": ["melt and quench of 2 cells with the learned potential PET-MAD, 64 runs (154 atoms): 1,735 to 4,875 s each on 4 vCPUs (AMD EPYC, Intel Xeon).", "r²SCAN relaxation, 128 runs (154 atoms): 93 to 988 s each on 16 vCPUs (AMD EPYC, Intel Xeon).", "HSE06 single point, 4 runs (154 atoms): 385 to 633 s each on 16 vCPUs (AMD EPYC, Intel Xeon)."]}